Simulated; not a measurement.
{"formula": "SrCa5O6", "space_group": "C2/m", "property": "point defect", "of": {"defect": "Sr on Ca's site", "site": ["Ca", "4g", 0, 0.3334, 0]}, "method": {"name": "HSE06 supercell at one k-point, with the atoms held where r²SCAN left them after a search in PBEsol, and corrected for its size", "program": "VASP 6.6.1, with our DFT code for the band gap and the permittivities, and pydefect 0.10.1 for the correction", "known_error": "This sort of defect wasn't checked systematically, but donors' levels deeper than 0.1 eV were 0.3 eV from measured ones on average, and anion vacancies' 0.5 eV."}, "notes": ["An electron that might trap itself beside it wasn't sought.", "The remaining notes are on the crystal's structure and ground state.", "The gap in r²SCAN is typically 20 to 30% too narrow, by our tests."], "caution": "Some of these results are doubtful; see the notes after them.", "values": {"stable_charges": null, "transition_levels": null}, "structure": {"cell": {"a": 5.954, "b": 10.314, "c": 5.949, "beta": 109.48}, "sites": [["Sr", "2a", 0, 0, 0], ["Ca", "2d", 0, 0.5, 0.5], ["Ca", "4g", 0, 0.3334, 0], ["Ca", "4h", 0, 0.1683, 0.5], ["O", "4i", 0.2582, 0, 0.7435], ["O", "8j", 0.2433, 0.3281, 0.7462]], "relaxed_in": "r²SCAN", "starting_structure": "a calculated one from the Alexandria database"}, "ground_state": {"method": "r²SCAN", "program": "our DFT code", "energy_above_hull_meV_per_atom": 19, "magnetic_order": "none"}, "notes_on_the_results": {"notes": ["Charges from +2 to −2 were calculated, in a supercell of 60 atoms whose images lie 9.7 Å apart. There, at one mean-value k-point, away from Γ, VASP relaxed 19 defect structures with PBEsol, and then, with r²SCAN, the best at each charge that the defect held. A relaxation stops, often at its first step in the second functional, once it is predicted to gain under 4 meV more in the first or 8 meV in the second, and that gain is counted. One that runs out of steps may have up to 50 meV left. The size correction (after Kumagai and Oba) uses a static permittivity of 15.3 to 15.6 by axis. Of three sites it is on the one that is lowest at a charge of 0, by 0.03 and 0.04 eV in PBEsol. Its other charges were started only there, and on another site its levels may differ.", "VASP then ran HSE06 on two of the defect's structures and on the perfect cell, with the atoms held. Those are the states that were stable in r²SCAN or might become so, and the hybrid hasn't tested any other charge. The valence-band top is the perfect cell's highest level, moved by r²SCAN's step from its k-point to the true top, and the gap of 5.2 eV is HSE06's by our DFT code.", "Its levels in HSE06 aren't settled, since the study in r²SCAN, with self-interaction taken out, traps a hole on it, and the hybrid binds it less than that study does, and by under 0.6 eV if at all, on a structure from that study.", "Counting from the valence-band top, the study from r²SCAN's energies, in the same gap, has (+1/0) at 0.32 eV. That study's energy at a charge of +1 isn't plain r²SCAN's, whose self-interaction tends to spread a carrier. The trapped hole's energy is taken from its orbital, as calculated in the same structure without that carrier. Not all of that study's levels are settled.", "These further numbers aren't settled. By HSE06's own states, at +1 and 0, (+1/0) lies 0.15 eV inside the valence band, and the charge is 0 throughout the gap."]}, "run_times": {"this_property": ["Our DFT code, r²SCAN single point (12 atoms, 60 k-points): 9 s on 4 vCPUs (AMD EPYC).", "Our DFT code, HSE06 single point with band energies (12 atoms, 36 k-points, bands at 1 k-point): 34 s on 16 vCPUs (AMD EPYC).", "Our DFT code, r²SCAN single point with band energies (12 atoms, 5×5×5 k-mesh, bands at 4 k-points): 13 s on 4 vCPUs (AMD EPYC).", "Our DFT code, r²SCAN DFPT Γ-point phonons, permittivity and Born charges with their ground state (12 atoms, 60 k-points, further k-points of its own for the field's response): 26 s on 16 vCPUs (AMD EPYC).", "pydefect, finite-size charge corrections, 17 runs: 2 to 5 s each on 4 vCPUs, summing to 44 s.", "Its runs, timed or not, include those on the perfect crystal, and the semilocal search for the defect's structures."]}}